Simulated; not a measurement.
{"formula": "MgCoIrGa", "space_group": "F-43m", "property": "orbital make-up of the electronic states", "method": {"name": "r²SCAN, with Löwdin's projections of the states", "program": "our DFT code", "known_error": "In our tests on 61 crystals, our DFT code and VASP agreed within 0.05 eV on a centre and 1 point on a share nine times in ten, but another choice of orbitals often changes a share by 10 to 60% of itself, and typically moves a centre by 0.1 eV, or by 0.3 for an early metal's d and 0.7 for a metal's p."}, "notes": ["Our DFT code projects the states on free atoms' orbitals, made orthogonal by Löwdin's method, and our own script averages over energy, so counts and shares are approximate.", "A shell's centre is the mean energy of the middle 80% of its filled states, over all its element's atoms, and its marks are the means around their 10% and 90% points. Its count includes its share of the bonds, so a formally empty shell has one too.", "Energies are from the Fermi level, and states are counted down to −12 eV, or −17 for Ga 4s and Ga 4p. A shell may have gaps between its marks, so its centre is a mean and needn't be a level. Weight in a distant band can pull a mark far out, and the centre too.", "Densities of states are of both spins, and are converged to about 5%, except beside narrow peaks and in dips. Those at the Fermi level are averaged over about 0.1 eV, so beside a steep edge they take in its tail.", "The rest of the states lies in shells that aren't named, such as most elements' outer s, or in no orbital, as between the atoms. Most metals' empty p shells aren't projected on, so their neighbours' counts and shares take in part of that weight.", "These states are calculated without spin–orbit coupling, which would split Ir 5d.", "The remaining notes are on the crystal's structure and ground state.", "r²SCAN puts the magnetic metals Cr, Fe and Co too low in energy beside many of their compounds, so one that has been made can seem unstable, most of all where that element is among its competing phases.", "r²SCAN can give a metal moments that are too large, or that the real one lacks, and can choose the wrong order."], "values": {"filled_shells": {"Co 3d": {"electrons_per_atom": 7.9, "centre_eV": -1.75, "lower_mark_eV": -3.6, "upper_mark_eV": -0.7}, "Ir 5d": {"electrons_per_atom": 8.4, "centre_eV": -2.7, "lower_mark_eV": -4.7, "upper_mark_eV": -1.1}, "Ga 4s": {"electrons_per_atom": 1.3, "centre_eV": -7.52, "lower_mark_eV": -9.3, "upper_mark_eV": -3.4}, "Ga 4p": {"electrons_per_atom": 2.7, "centre_eV": -3.9, "lower_mark_eV": -6.4, "upper_mark_eV": -1.0}}, "states_at_the_fermi_level_per_eV_per_atom": 0.24, "mean_states_per_eV_per_atom_in_ranges_from_the_fermi_level": {"−1.5 to 0 eV": 0.97, "−0.3 to 0 eV": 0.29, "0 to 0.3 eV": 0.23, "0 to 1.5 eV": 0.39}, "shares_at_the_fermi_level_percent": {"Co 3d": 34, "Ir 5d": 23, "Ga 4p": 23, "Ga 4s": 3, "the rest": 17}, "states_at_the_fermi_level_per_eV_per_atom_of_its_element": {"Co 3d": 0.33, "Ir 5d": 0.22, "Ga 4s": 0.033, "Ga 4p": 0.22}}, "structure": {"cell": {"a": 6.014}, "sites": [["Mg", "4a", 0, 0, 0], ["Co", "4c", 0.25, 0.25, 0.25], ["Ir", "4d", 0.75, 0.75, 0.75], ["Ga", "4b", 0.5, 0.5, 0.5]], "relaxed_in": "r²SCAN", "starting_structure": "a calculated one from the Open Quantum Materials Database"}, "ground_state": {"method": "r²SCAN", "program": "our DFT code", "energy_above_hull_meV_per_atom": 86, "magnetic_order": "antiferromagnetic"}, "notes_on_the_results": {"notes": ["Within 1.5 eV of the Fermi level the density of states, per eV and atom and averaged over about 0.1 eV, is highest (1.99) at the lower end of that range. Within 1.5 eV of the Fermi level it is lowest (0.21) at +0.50 eV."]}, "run_times": {"this_property": ["Our DFT code, r²SCAN single point with density of states (8 atoms, 10×10×10 k-mesh, 18×18×18 k-mesh for the density of states, spin-polarised): 88 s on 16 vCPUs (Intel Xeon)."]}}